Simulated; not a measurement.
{"formula": "La2AuGa3", "space_group": "Pmm2", "property": "Bader charges", "method": {"name": "r²SCAN, with Bader's analysis of the density", "program": "our DFT code", "known_error": "In our tests on over 100 crystals, our DFT code's and VASP's mean charges of an element differed by 0.01 e in the median, and by about 0.3 e at most, in perchlorates, where our DFT code's match a calculation with all the electrons."}, "notes": ["Sites are numbered by element in the order of the structure's list, and are given only where an element's atoms differ by 0.05 e or more.", "A Bader charge is not an oxidation state: in a salt it's usually smaller, and in an alloy it also counts how the atoms share the space.", "Our own script averages the atoms' charges, and gives any maximum of the density on a bond between two like atoms of a non-metal or metalloid to those atoms.", "Electrons between the atoms, as in an electride, count as an atom's unless the density has a maximum there.", "The values leave out spin–orbit coupling."], "values": {"mean_charges_e": {"La": 1.54, "Au": -1.3, "Ga": -0.59}, "charges_of_unlike_sites_e": {"La1": 1.5, "La2": 1.58, "Ga1": -0.61, "Ga2": -0.4, "Ga3": -0.77}, "mean_basin_volumes_Å3": {"La": 23.6, "Au": 29.0, "Ga": 23.0}}, "structure": {"cell": {"a": 4.339, "b": 4.344, "c": 7.713}, "sites": [["La", "1a", 0, 0, 0], ["La", "1b", 0, 0.5, 0.5044], ["Au", "1c", 0.5, 0, 0.3381], ["Ga", "1c", 0.5, 0, 0.6737], ["Ga", "1d", 0.5, 0.5, 0.1617], ["Ga", "1d", 0.5, 0.5, 0.8377]], "relaxed_in": "r²SCAN", "starting_structure": "a calculated one from the Alexandria database"}, "ground_state": {"method": "r²SCAN", "program": "our DFT code", "energy_above_hull_meV_per_atom": 51, "magnetic_order": "none"}, "run_times": {"this_property": ["Our DFT code, r²SCAN single point with Bader charges (6 atoms, 630 k-points): 41 s on 4 vCPUs (AMD EPYC)."]}}